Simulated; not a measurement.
{"formula": "Co2MnGe", "space_group": "Fm-3m", "property": "magnetic ground state among collinear orders", "method": {"name": "r²SCAN", "program": "dft", "known_error": "On metals of V to Ni other than oxides and halides in our tests, it told rightly whether a magnet has a net moment or is an antiferromagnet in 82 of 96, made strong magnets' net moments 14% too large on average, and gave moments to 13 of 22 that have no magnetic order."}, "notes": ["The moments are spins alone, and a site's is that within a sphere whose radius is about 0.4 of its atom's shortest bond.", "The polarisation is averaged over about 0.1 eV.", "Moments that are too large can reverse the polarisation's sign, as they do in iron.", "In our tests r²SCAN made most magnetic metals' net moments too large, a few by over half. A weak moment can be several times too large, and even a large one may not be real."], "caution": "Some of these results are doubtful; see the notes after them.", "values": {"magnetic_order": "ferromagnetic", "kind_of_order_is_decided_in_this_method": true, "net_moment_μB_per_formula_unit": 5.02, "magnetisation_T": 1.27, "site_moments_μB": {"Co": 1.04, "Mn": 3.17, "Ge": -0.05}, "spin_polarisation_at_fermi_level_percent": 80, "list_of_orders": [{"order": "parallel spins", "energy_meV_per_magnetic_atom": 0}, {"order": "spins opposed in 1/4 of the Co–Mn pairs at 2.46 Å and 1/3 of the Co–Co pairs at 2.84 Å", "energy_meV_per_magnetic_atom": 130}, {"order": "spins opposed in 1/4 of the Co–Mn pairs at 2.46 Å and half of the Co–Co pairs at 2.84 Å (1.3 μB on Co)", "energy_meV_per_magnetic_atom": 163}]}, "measured": ["The measured magnetic order is ferromagnetic, at 5 K, by SQUID magnetometry, on a polycrystal (Ouardi et al., Physical Review B, 2011).", "The measured net moment is 4.98 μB per formula unit, at 5 K, by SQUID magnetometry, on a polycrystal (Ouardi et al., Physical Review B, 2011).", "A real order can be non-collinear, or repeat over a longer distance than any of the few arrangements that are calculated.", "A measured moment includes the orbital part, which a calculation without spin–orbit coupling leaves out.", "Measured: ordered moment 0.75 μB (for Co, spin moment, neutron scattering).", "Measured: ordered moment 3.25 μB (for Mn, XMCD).", "Measured: ordered moment 0.93 μB (for Co, XMCD).", "Measured: saturation magnetisation 1.307 T (bulk).", "Measured: saturation magnetisation 1.259 T (L21).", "Measured: saturation moment per atom 1.25 μB (polycrystal, 4.2 K, magnetisation at 70 kOe).", "Measured: saturation moment per atom 1.272 μB (polycrystal, saturation magnetisation from M-H loops at 5 K)."], "structure": {"cell": {"a": 5.685}, "sites": [["Co", "8c", 0.25, 0.25, 0.25], ["Mn", "4a", 0, 0, 0], ["Ge", "4b", 0.5, 0.5, 0.5]], "relaxed_in": "r²SCAN", "starting_structure": "a calculated one from the Materials Project"}, "ground_state": {"method": "r²SCAN", "program": "dft", "energy_above_hull_meV_per_atom": 0}, "notes_on_the_results": {"notes": ["By their coarse meshes of k-points, the list's energies can be several meV off.", "This is the lowest state found from eight collinear starts. The list's distances and energies, per Co or Mn atom, are from rougher runs with fewer k-points, on the structure relaxed from parallel spins. With the two compared states relaxed and with the full k-points, the best other state of short period lies 150 meV per Co or Mn atom higher. An order that turns over less often, as with two layers up and two down, lies closer to parallel spins, at +130 meV per Co or Mn atom in the rougher runs, but isn't counted as the best other state. The list leaves out further states, from +192 up.", "It isn't a half-metal: the minority spin has a gap of 1.31 eV, but the Fermi level lies 0.12 eV below it."]}}